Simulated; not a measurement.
{"title": "A matched pair for the selective deposition of Mo: MoOCl₄, with no inhibitor, on Mo(110) and on bare Al₂O₃", "precursor": "MoOCl₄ [tetrachlorooxomolybdenum]", "co-reactant": "H₂ [hydrogen]", "series": ["Selective deposition: each precursor, with no inhibitor, on two surfaces. The first is bare Mo(110), and the second is bare amorphous Al₂O₃", "Selective deposition: MoOCl₄ [tetrachlorooxomolybdenum], with no inhibitor, on two surfaces. The first is bare Mo(110), and the second is each member in turn"], "method": "Plane-wave PAW DFT, on periodic slabs. Learned potentials quenched any glass and proposed the poses and paths, and r²SCAN+rVV10 refined the lowest, so it gives the structures, bond lengths and charges. The other functionals' energies are single points on those structures, with hybrids only where the slab has a gap. A lower pose or path may exist, and only a few sorts of first reaction were searched.", "known_errors": "Such calculations failed our test of whether they predict a measured selectivity. A kinetic rule, which we fixed beforehand, turned their energies into a call of growth on one surface, on the other, or with no selectivity. It was right for 22 of 50 published cases (44%), where always saying “no selectivity” is right for 25. Of the 25 selective cases it got 6 and had 3 backwards, and it called 9 of the other 25 selective. Where all the functionals agreed it was right for 19 of 38. On 24 further cases it got 11, as does that same guess. This tests the slabs, the energies and that rule together, and says nothing of any one energy's accuracy. The simpler comparisons of rates that are given here weren't tested themselves, and neither they nor the methods' agreement should be read as a forecast of whether or where a film grows. Each surface is one small, ideal patch, which is taken to stay as it is. A rate is that of the most reactive site that was found, however scarce, so a face with few such sites can seem as reactive as one with many. Steps, grain boundaries, dirt, later reactions, the precursor's decomposition in the gas and the growth of nuclei are left out, so a ratio of first steps' rates isn't a film's selectivity. This method's transition states missed our check against measurements: r²SCAN+rVV10 put 18 of 19, mostly of small molecules on silicon and metals, lower against the gas than experiments do, and was off by 0.38 eV on average (76% of their mean size, or 3.7 decades in a rate at 250 °C), and rev-vdW-DF2 by 0.30 eV (59%). A second check judged r²SCAN+rVV10's mean errors by pass marks that we fixed beforehand. Its measurements are mostly of small molecules, and its desorptions mostly of weakly bound ones, near 200 K. The 55 free-energy barriers to desorption from metals were 22% off, mostly too high, which passes, but is no better than guessing one value for all (rev-vdW-DF2 was 30% off, mostly too low, and misses). Without Au and Ag r²SCAN+rVV10's error is 32%, which would miss. The 31 on bare oxides and graphite were 18% off, which passes (rev-vdW-DF2 was 29% off, and misses). The 20 prefactors of desorption were 1.5 decades off, mostly too high, which only just passes, but is no better than guessing one value for all. The 16 free-energy barriers to a first reaction on metals were 26% off, mostly too low, which misses (rev-vdW-DF2 was 26% off, mostly too low, and misses). The 14 free-energy barriers to a layer's decomposition on metals were 51% off, mostly too high, which misses, and is no better than guessing one value for all (rev-vdW-DF2 was 50% off, and misses). The worst was four times too high, in a perfect layer that left its fragments no free site, and 3 more layers gave no value. The 10 chances that a precursor reacts at a collision were 4.2 decades off, too high in 8, which misses, and is no better than guessing one value for all (rev-vdW-DF2 was 4.0 decades off, too high in 8, and misses). About half of those references are our estimates from the dose that saturates a face, whereas the calculation is for its best site. The 12 chances that H₂ or CH₄ reacts at a collision with a metal were 1.6 decades off, too high in 12, which passes (rev-vdW-DF2 was 1.0 decades off, too high in 10, and passes). The 43 full layers' densities were 27% off, which misses. On metals the outcome was right for 42 of 43 molecules that react on heating, and 18 of 27 that leave whole, which misses. Another 5 of its slowest cases hadn't ended. No rate was checked for a precursor of Mo, Ru or Hf, on a native oxide, or for any precursor on a layer. ", "definitions": "Energies are electronic ones, in eV, with no zero-point term. A binding energy, a top and a reaction energy count from the surface and the molecule apart, and are negative where they lie lower. A reaction's top is its highest saddle, or what stands in for one, and its products may lie higher still. Its barrier is that top above the whole molecule's bound state, as it's given. No barrier was searched between that state and the gas or a path's start, so the desorption barrier is taken as the binding's size. A reaction's values are those of the site where its path was followed, and its product may lie lower at another. A table of the fastest reaction's rates takes each method's own fastest at each temperature. A star marks what is bound to the surface, and ·H a molecule or ligand that has taken up a hydrogen.", "rates": {"about": "Rates are by transition-state theory, from each named method's energies on r²SCAN+rVV10's structures, with a value for each temperature. The spread is the range of the methods' logarithms. rev-vdW-DF2 and optB88-vdW are close kin, so their agreement shows little. Gases are ideal, with their translation, rigid rotation, symmetry number and spin. Calculated vibrations are r²SCAN+rVV10's harmonic ones, of the whole molecule and of the surface's light atoms that it engages. A small imaginary one counts as real, and any under 50 cm⁻¹ is raised to that. Estimated vibrations come from a rule of ours, which turns a gas's rigid motions into soft vibrations and is fitted to calculated ones, so their prefactors are only typical ones. On 919 calculated states, most of them outside that fit, it misses the free energy's thermal part by 12% on average (about 13-fold in a rate at 280 °C), and by far more with bulky ligands, so it's shifted to match a like calculated state where there is one. Every site is taken to cover 0.2 nm², to match the calculated one, to ignore its neighbours and to trap each molecule that strikes it while it's empty. Desorption follows from that by detailed balance. “At once” marks a constant over kT/h, about 10¹³ s⁻¹, where this theory fails and no spread is given. A reaction's rate is how fast an unreacted site is converted for good, if that were its only reaction. A product can fall back until its by-product leaves, or until a further step uses it up, which is assumed to take a second. Only the time that a site spends unreacted is counted, so a rate can exceed that step's. An H atom that splits off an arriving molecule on a metal is assumed not to return. The rate includes the wait for a molecule, so it can't exceed the collisions, and methods that all reach that limit may still differ on the barrier. Tunnelling, other conformers and a weakly bound molecule's free gliding are left out, so the spread isn't the whole error. These are single steps on an ideal face, and not rates of growth.", "celsius": [250, 400, 550], "pressures_Pa": {"precursor": 10, "co-reactant": 100}}, "surfaces": {"Mo(110)": {"is": "bare Mo(110)", "work_function_eV": {"r²SCAN+rVV10": 4.74}}, "bare Al₂O₃": {"is": "bare amorphous Al₂O₃", "note": "This is one patch of 1.1 nm² of one glass, whose sites differ from each other and from other patches'.", "slab's_band_edges_from_the_vacuum_eV": {"r²SCAN+rVV10": {"highest_filled": -7.2, "lowest_empty": -2.87}, "HSE06-D3(BJ)": {"highest_filled": -8.03, "lowest_empty": -2.64}}}}, "precursor_on_the_clean_surfaces": {"Mo(110)": {"cell": "1.12 nm², 64 atoms before the gas, 3×3 k-points and 540 eV", "doubts": ["Some of these results are doubtful; see the notes after them."], "whole_molecule": "No adsorbed state in which it stays whole is given.", "fastest_reaction_by_r²SCAN+rVV10_at_400_C": {"equation": "MoOCl₄ → MoOCl₃* + Cl*", "doubts": ["Some of these results are doubtful; see the notes after them."], "sort": "scission of its Mo–Cl bond", "bader_charge_of_the_gas's_atoms_at_its_end_e": -2.13, "vibrations": "calculated", "notes_on_the_results": {"doubts": ["No barrier was found on the path to its product, so its rate is an upper limit."]}}, "other_reactions": [{"equation": "MoOCl₄ → MoCl₄* + O*", "doubts": ["Some of these results are doubtful; see the notes after them."], "r²SCAN+rVV10": {"top_eV": -6.28}, "notes_on_the_results": {"doubts": ["Its saddle is DFT's version of a proposed path's top, and wasn't joined to the reactants and the product, so a higher one may lie on the way.", "Its reaction energy is that of a lower form of the product, to which no way was calculated."]}}], "notes_on_the_results": {"doubts": ["No bound state of the whole molecule was found.", "The search for poses also met a reacted state (MoOCl₄ → MoOCl* + Cl* + Cl* + Cl*) at about -8.4 eV in r²SCAN+rVV10, below the bound molecule and every product on the surface that is given. No path to it is given, so the molecule may be held more firmly than these values and rates suggest."]}}, "bare Al₂O₃": {"cell": "1.11 nm², 99 atoms before the gas, 1×1 k-points and 540 eV", "doubts": ["Some of these results are doubtful; see the notes after them."], "whole_molecule": {"held_by": "1 bond between its Mo and the face's O and 2 bonds between its Cl and the face's Al", "shortest_distances_Å": {"its Mo to the face's O": 1.92, "its Cl to the face's Al": 2.2}, "its_most_stretched_bond": "Mo–Cl, by 20%", "bader_charge_of_the_bound_molecule_e": -0.39, "binding_energy_eV": {"r²SCAN+rVV10": -2.37, "rev-vdW-DF2": -2.05, "optB88-vdW": -2.25, "HSE06-D3(BJ)": -2.47, "ωB97M-V": -2.41, "spread": "0.42 eV (18%)"}, "vibrations": "calculated", "desorption": {"log10_prefactor_per_second_at_400_C": 17.3, "log10_rate_constant_per_second": {"r²SCAN+rVV10": [-4.1, 0.7, 3.7], "rev-vdW-DF2": [-1.1, 3.0, 5.6], "optB88-vdW": [-3.0, 1.6, 4.4], "HSE06-D3(BJ)": [-5.1, -0.1, 3.1], "ωB97M-V": [-4.6, 0.4, 3.4], "spread": [4.0, 3.1, 2.5]}}}, "fastest_reaction_by_r²SCAN+rVV10_at_400_C": {"equation": "MoOCl₄ → MoOCl₃* + Cl* (one of its paths)", "doubts": ["Some of these results are doubtful; see the notes after them."], "sort": "a reaction in which its Mo–Cl bond parts", "lengths_at_its_top_Å": {"Mo–Cl, parting": 2.52}, "bader_charge_of_the_gas's_atoms_at_its_end_e": -0.4, "barrier_eV": {"r²SCAN+rVV10": 0.95, "rev-vdW-DF2": 0.81, "optB88-vdW": 0.82, "HSE06-D3(BJ)": 1.17, "spread": "0.36 eV (38%)"}, "top_eV": {"r²SCAN+rVV10": -1.41, "rev-vdW-DF2": -1.24, "optB88-vdW": -1.43, "HSE06-D3(BJ)": -1.3, "spread": "0.19 eV (13%)"}, "vibrations": "calculated", "log10_prefactor_per_second_at_400_C": 12.9, "notes_on_the_results": {"doubts": ["Its reaction energy is that of a lower form of the product, to which no way was calculated."]}}, "other_reactions": [{"equation": "MoOCl₄ → MoOCl₃* + Cl* (one of its paths)", "doubts": ["Some of these results are doubtful; see the notes after them."], "r²SCAN+rVV10": {"top_eV": -1.35}, "notes_on_the_results": {"doubts": ["At 400 °C its product mostly falls back.", "One of its bonds parts where no saddle was located, so its saddle is that of another stage.", "Its saddle is very loose, or another motion's.", "A path with a saddle 0.21 eV lower was passed over, for its poorer product or its other stages."]}}], "notes_on_the_results": {"doubts": ["The bound molecule has a bond far longer than in the gas (Mo–Cl, by 20%), so it's only loosely called whole."]}}}, "co_reactant_on_the_clean_surface": {"Mo(110)": {"cell": "1.12 nm², 64 atoms before the gas, 3×3 k-points and 510 eV", "whole_molecule": {"held_by": "2 bonds between its H and the face's Mo", "shortest_distances_Å": {"its H to the face's Mo": 1.88}, "its_most_stretched_bond": "H–H, by 17%", "bader_charge_of_the_bound_molecule_e": -0.17, "binding_energy_eV": {"r²SCAN+rVV10": -0.5, "rev-vdW-DF2": -0.4, "optB88-vdW": -0.35, "spread": "0.15 eV (30%)"}, "vibrations": "calculated", "desorption": {"log10_prefactor_per_second_at_400_C": 14.4, "log10_rate_constant_per_second": {"r²SCAN+rVV10": [10.2, 11.2, 11.7], "rev-vdW-DF2": [11.1, 11.9, 12.3], "optB88-vdW": [11.6, 12.3, 12.6], "spread": [1.4, 1.1, 0.9]}}}, "fastest_reaction_by_r²SCAN+rVV10_at_400_C": {"equation": "H₂ → H* + H*", "doubts": ["Some of these results are doubtful; see the notes after them."], "sort": "scission of its H–H bond", "lengths_at_its_top_Å": {"H–H, parting": 1.06}, "bader_charge_of_the_gas's_atoms_at_its_end_e": -0.98, "barrier_eV": {"r²SCAN+rVV10": 0.05, "rev-vdW-DF2": 0.07, "optB88-vdW": 0.08, "spread": "0.03 eV"}, "top_eV": {"r²SCAN+rVV10": -0.45, "rev-vdW-DF2": -0.34, "optB88-vdW": -0.27, "spread": "0.18 eV (40%)"}, "reaction_energy_eV": {"r²SCAN+rVV10": -1.62, "rev-vdW-DF2": -1.41, "optB88-vdW": -1.33, "spread": "0.29 eV (18%)"}, "vibrations": "calculated", "log10_prefactor_per_second_at_400_C": 13.0, "notes_on_the_results": {"doubts": ["By r²SCAN+rVV10 at 400 °C its H could return within a second, so its rate holds only if that H is carried off."]}}, "log10_rate_of_the_fastest_reaction_per_site_per_second": {"r²SCAN+rVV10": [6.2, 6.2, 6.1], "rev-vdW-DF2": [6.2, 6.1, 6.0], "optB88-vdW": [6.2, 6.0, 5.9], "spread": [0.0, 0.2, 0.2]}}}, "comparison": {"about": "These are calculated steps on ideal slabs, and no forecast of whether or where a film grows, even where the methods agree. A rule that we built on such steps called 22 of 50 published cases of selective deposition rightly (44%), where always saying “no selectivity” gets 25. What follows comes from the same states as the rates above. The precursor's uptake is how often an empty site gains it for at least a second. Where the bound molecule stays that long, every collision is assumed to count, less any that a calculated saddle before that state turns back. Otherwise it's the collisions times the chance of its likeliest reaction that leaves its central atom there. It has a range where a product can fall back or carry that atom off, or where the whole molecule, if it ignored its neighbours, would fill most sites but leaves within a second, as the further step that uses that state up takes a second or no time. Where r²SCAN+rVV10 has a by-product leave within that second, its calculated exit is the further step, and gives no range.", "log10_of_the_precursor's_uptake_on_Mo(110)_over_that_on_bare Al₂O₃": {"r²SCAN+rVV10": [0.0, 0.0, 0.1], "rev-vdW-DF2": [0.0, 0.0, 0.7], "optB88-vdW": [0.0, 0.0, 0.1], "spread": [0.0, 0.0, 0.6]}, "at_400_C": "By r²SCAN+rVV10, on Mo(110) the precursor is taken up by reacting (MoOCl₄ → MoOCl₃* + Cl*), at about 10^4 s⁻¹. On Mo(110) DFT didn't search for a barrier on the way to that path's start, so the rate may be too high. On bare Al₂O₃ the precursor is taken up by reacting (MoOCl₄ → MoOCl₃* + Cl* (one of its paths)), at about 10^4 s⁻¹. Its calculated uptake is within tenfold on the two by all 3 methods. It's over 1 s⁻¹ on both by all 3 methods."}, "run_times": {"about": "Measured hours of all the calculations that this pair draws on, most of which other records share. A card is a GPU.", "programs": ["dft", "dft", "PET-MAD-S 1.6.0", "simple-dftd3 1.7"], "r²SCAN+rVV10": {"core_hours": 411.16, "card_hours": 0.03}, "rev-vdW-DF2": {"core_hours": 16.99}, "optB88-vdW": {"core_hours": 20.26}, "HSE06-D3(BJ)": {"core_hours": 13.99}, "ωB97M-V": {"core_hours": 11.98}, "searches, and other runs": {"core_hours": 66.54, "card_hours": 0.04}}}